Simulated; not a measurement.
{"formula": "SrCaAu2Bi2", "space_group": "P-3m1", "property": "plasma frequency and Fermi velocity", "method": {"name": "r²SCAN+rVV10", "program": "The DFT code and BoltzTraP2 26.3.1", "known_error": "In our tests on 28 metals, its plasma frequencies missed the measured ones by 13% in the median and were mostly too high, most of all in the magnets Fe and FeSn, at 1.7 and 2.6 times the measured."}, "notes": ["BoltzTraP2 interpolated the bands from 16481 irreducible k-points. The sums over the Fermi surface are at 300 K, without spin–orbit coupling. The plasma frequency is Drude's, unscreened. All electrons are taken to have one mean free path λ, which isn't calculated. Correlations that make electrons heavier are left out."], "structure": {"cell": {"a": 4.792, "c": 8.389}, "sites": [["Sr", "1a", 0, 0, 0], ["Ca", "1b", 0, 0, 0.5], ["Au", "2d", "1/3", "2/3", 0.2889], ["Bi", "2d", "1/3", "2/3", 0.7516]], "relaxed_in": "r²SCAN+rVV10", "starting_structure": "a calculated one from the Open Quantum Materials Database"}, "values": {"plasma_frequency_eV": 1.51, "rms_fermi_velocity_1e5_m_per_s": 6.13, "resistivity_times_mean_free_path_1e-16_ohm_m2": 147, "lowest_plasma_frequency_eV": 0.64, "highest_plasma_frequency_eV": 1.8, "resistivity_times_mean_free_path_along_best_axis_1e-16_ohm_m2": 107, "resistivity_times_mean_free_path_along_worst_axis_1e-16_ohm_m2": 577}, "ground_state": {"method": "r²SCAN+rVV10", "program": "dft", "energy_above_hull_meV_per_atom": 36, "magnetic_order": "none"}, "notes_on_the_results": {"notes": ["The plasma frequency is 1.80 eV in the ab plane and 0.64 along c, with a root mean square of 1.51. On their own k-mesh, these sums have 0.065 states per eV and atom at the Fermi level.", "The resistivity times λ is 107 × 10⁻¹⁶ Ω m² in the ab plane and 577 along c, with a harmonic mean of 147.", "The remaining notes are on the crystal's structure and ground state.", "The crystal's relaxation began in space group P3m1 with 6 atoms in the primitive cell, and ended within 0.03 Å of the higher symmetry of space group P-3m1.", "Started from a learned potential's guess instead, DFT relaxes the crystal into another form, with space group P3m1 and 27.25 Å³ per atom, which is 10 meV per atom lower, and which the energy above the hull doesn't count.", "Spin–orbit coupling takes the ground state's density of states at the Fermi level from 0.06 to 0.04 per eV per atom."]}, "run_times": {"this_property": ["r²SCAN+rVV10 single point with band energies (6 atoms, 320 k-points, bands at 69 k-points): 16 s on 4 vCPUs (AMD EPYC).", "r²SCAN+rVV10 single point with band energies, 24 runs (6 atoms, 320 k-points): from 12 s (bands at 161 k-points) to 58 s (bands at 1,831 k-points) on 16 vCPUs (AMD EPYC), summing to 12 min.", "BoltzTraP2, band interpolation and Boltzmann transport, 5 runs (6 atoms, 5 bands): from 3 s (69 irreducible k-points) to 63 s (2,828 irreducible k-points) on 4 vCPUs (AMD EPYC), summing to 87 s.", "BoltzTraP2, band interpolation and Boltzmann transport, 2 runs (6 atoms, 5 bands): 4.5 min (7,981 irreducible k-points) and 25 min (16,481 irreducible k-points) on 32 vCPUs (AMD EPYC).", "Together these used 19 vCPU-hours."]}}